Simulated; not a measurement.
{"formula": "Ba2Pt3AgZn4", "space_group": "P-4m2", "property": "plasma frequency and Fermi velocity", "method": {"name": "r²SCAN", "program": "The DFT code and BoltzTraP2 26.3.1", "known_error": "In our tests on 28 metals, its plasma frequencies missed the measured ones by 13% in the median and were mostly too high, most of all in the magnets Fe and FeSn, at 1.7 and 2.6 times the measured."}, "notes": ["BoltzTraP2 interpolated the bands from 105 irreducible k-points. The sums over the Fermi surface are at 300 K, without spin–orbit coupling. The plasma frequency is Drude's, unscreened. All electrons are taken to have one mean free path λ, which isn't calculated. Correlations that make electrons heavier are left out."], "structure": {"cell": {"a": 4.521, "c": 10.36}, "sites": [["Ba", "2g", 0, 0.5, 0.2512], ["Pt", "1a", 0, 0, 0], ["Pt", "2g", 0, 0.5, 0.6238], ["Ag", "1b", 0.5, 0.5, 0], ["Zn", "1c", 0.5, 0.5, 0.5], ["Zn", "1d", 0, 0, 0.5], ["Zn", "2g", 0, 0.5, 0.8729]], "relaxed_in": "r²SCAN", "starting_structure": "a calculated one from the Alexandria database"}, "values": {"plasma_frequency_eV": 3.89, "rms_fermi_velocity_1e5_m_per_s": 5.88, "resistivity_times_mean_free_path_1e-16_ohm_m2": 20.9, "lowest_plasma_frequency_eV": 2.92, "highest_plasma_frequency_eV": 4.3, "resistivity_times_mean_free_path_along_best_axis_1e-16_ohm_m2": 17.4, "resistivity_times_mean_free_path_along_worst_axis_1e-16_ohm_m2": 34.4}, "ground_state": {"method": "r²SCAN", "program": "dft", "energy_above_hull_meV_per_atom": 27, "magnetic_order": "none"}, "notes_on_the_results": {"notes": ["The plasma frequency is 4.30 eV in the ab plane and 2.92 along c, with a root mean square of 3.89. On their own k-mesh, these sums have 0.36 states per eV and atom at the Fermi level.", "The resistivity times λ is 17.4 × 10⁻¹⁶ Ω m² in the ab plane and 34.4 along c, with a harmonic mean of 20.9."]}, "run_times": {"this_property": ["r²SCAN single point with band energies (10 atoms, 216 k-points, bands at 50 k-points): 27 s on 4 vCPUs (AMD EPYC).", "r²SCAN single point with band energies, 2 runs (10 atoms, 216 k-points): 13 s (bands at 105 k-points) and 29 s (bands at 320 k-points) on 16 vCPUs (AMD EPYC).", "BoltzTraP2, band interpolation and Boltzmann transport, 2 runs (10 atoms, 8 bands): 5 s (105 irreducible k-points) and 6 s (50 irreducible k-points) on 4 vCPUs (AMD EPYC).", "Together these used 14 vCPU-minutes."]}}